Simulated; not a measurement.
{"formula": "LiV2Br6", "space_group": "P-31m", "property": "relaxed structure and formation energy", "method": {"name": "r²SCAN+U+rVV10 (U = 1 eV on V)", "program": "dft", "known_error": "On oxides and halides with a U in our tests, it missed measured formation enthalpies by 0.03 eV per atom and volumes by 2% on average. Its competing phases and elements may have used any of our builds. Put on one zero, their energies agreed within 0.13 meV per atom in nine of ten, but about one magnetic run in fifty ended in another state."}, "notes": ["A learned potential took the relaxation's first steps, and DFT finished it. No distortion of lower symmetry was looked for, except any that an order of spins or orbitals brings, so the crystal may be unstable against one.", "The hull is built from a list of measured and predicted phases of these elements, in the same method. Most of those were relaxed by a learned potential and then loosely by DFT, which in a few left the potential's cell as it was.", "The energies of the metals with a U, and of O₂, F₂ and Cl₂, each have a shift that is fitted to measured formation enthalpies.", "The states at the Fermi level are averaged over about 0.1 eV.", "The formation energy is relative to bcc Li, V's fitted energy and solid Br₂.", "Our list of phases has no other structure of this formula, so none was compared.", "r²SCAN+U+rVV10 can choose the wrong magnetic order, or give one to a crystal that really has none."], "caution": "Some of these results are doubtful; see the notes after them.", "structure": {"cell": {"a": 6.529, "c": 6.035}, "sites": [["Li", "1a", 0, 0, 0], ["V", "2d", "1/3", "2/3", 0.5], ["Br", "6k", 0.3467, 0, 0.2583]], "relaxed_in": "r²SCAN+U+rVV10 (U = 1 eV on V)", "before_relaxation": {"source": "a calculated one from the Alexandria database", "space_group": "P-31m", "cell": {"a": 6.555, "c": 6.232}, "sites": [["Li", "1a", 0, 0, 0], ["V", "2d", "1/3", "2/3", 0.5], ["Br", "6k", 0.3511, 0, 0.264]]}}, "values": {"formation_energy_eV_per_atom": -1.224, "energy_above_hull_meV_per_atom": 31, "band_gap_eV": 0.0, "states_at_fermi_level_per_eV_per_atom": 0.57, "unenhanced_sommerfeld_coefficient_mJ_per_K2_per_mol_of_atoms": 1.35, "density_g_per_cm3": 4.38, "volume_Å3_per_atom": 24.76, "magnetic_order": "ferromagnetic", "kind_of_order_is_decided_in_this_method": true, "net_moment_μB_per_formula_unit": 5.0, "dimensions_of_bonding": 3, "is_polar": false, "nearest_neighbours_Å": {"V–Br": 2.59, "Li–Br": 2.75}, "neighbours": {"Li": "6 Br at 2.75 Å [LiBr₆ octahedron]", "V": "6 Br at 2.59 Å [VBr₆ octahedron]", "Br": "2 V at 2.59 Å and 1 Li at 2.75 Å"}, "shortest_distances_of_other_pairs_Å": {"V–V": 3.77}, "lowest_mixture_of_other_formulas": [{"formula": "VBr3", "space_group": "P-1", "share_of_atoms": 0.444, "formation_energy_eV_per_atom": -1.048, "structure_is_by_analogy": true}, {"formula": "VBr2", "space_group": "P-3m1", "share_of_atoms": 0.278, "formation_energy_eV_per_atom": -1.209, "structure_is_from": "the Materials Project"}, {"formula": "Li6VBr8", "space_group": "Fm-3m", "share_of_atoms": 0.278, "formation_energy_eV_per_atom": -1.631, "structure_is_by_analogy": true}], "energy_above_that_mixture_meV_per_atom": 31}, "notes_on_the_results": {"notes": ["Through its 6 Br, Li shares corners with 12 V. Through its 6 Br, V shares edges with 3 V, and corners with 6 Li.", "Occupations of the d shells' natural orbitals, out of 1 for each spin, with U = 1 eV on V: V, majority 0.98 × 2, 0.62, 0.24 × 2 and minority 0.18 × 2, 0.05, 0.04 × 2.", "The electrons with a U may settle in several states, and this is the lowest that a search found in this cell.", "The crystal comes out as a metal with its U, which suits insulators: a U favours moments, and an order of charges or orbitals that would open a gap can be missed."]}, "run_times": {"relaxation_and_ground_state": ["The learned potential PET-OMat, first guess at the structure, which DFT may not use (9 atoms): 10 s on 4 vCPUs (AMD EPYC).", "r²SCAN+U+rVV10 single point, 9 runs (9 atoms): from 8 s (3×3×3 k-mesh, spin-polarised, light settings) to 30 s (150 k-points, spin-polarised, light settings) on 4 vCPUs (Intel Xeon), summing to 2.2 min.", "r²SCAN+U+rVV10 single point, 13 runs (spin-polarised): from 6 s (9 atoms, 96 k-points, light settings) to 46 s (18 atoms, 256 k-points) on 16 vCPUs, summing to 4.2 min.", "r²SCAN+U+rVV10 search for the lowest filling of the orbitals, 2 runs (9 atoms, 12 k-points, spin-polarised, light settings): 14 to 51 s each on 4 vCPUs (Intel Xeon).", "r²SCAN+U+rVV10 relaxation, 2 runs (spin-polarised, 5 steps): 15 s (9 atoms, 6×6×6 k-mesh) and 50 s (18 atoms, 96 k-points) on 16 vCPUs (Intel Xeon).", "r²SCAN+U+rVV10 single point with band energies, 2 runs (9 atoms, 8×8×8 k-mesh, spin-polarised): 17 s (bands at 10 k-points) and 23 s (bands at 135 k-points) on 16 vCPUs (Intel Xeon).", "Together these used 1.8 vCPU-hours."]}}